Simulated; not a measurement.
{"formula": "HfTiCAs", "space_group": "P6_3mc", "property": "relaxed structure and formation energy", "method": {"name": "r²SCAN", "program": "dft", "known_error": "On compounds other than oxides and halides in our tests, it missed measured formation enthalpies by 0.06 eV per atom and volumes by 1.6% on average. Its competing phases and elements may have used any of our builds. Put on one zero, their energies agreed within 0.13 meV per atom in nine of ten, but about one magnetic run in fifty ended in another state."}, "notes": ["A learned potential took the relaxation's first steps, and DFT finished it. No distortion of lower symmetry was looked for, except any that an order of spins or orbitals brings, so the crystal may be unstable against one.", "The values with spin–orbit coupling rest on a further run, with no atom moved. All the others leave it out.", "The hull is built from a list of measured and predicted phases of these elements, in the same method. Most of those were relaxed by a learned potential and then loosely by DFT, which in a few left the potential's cell as it was.", "In our tests the cohesive energies of 22 transition metals missed by 0.4 eV per atom on average, and a compound carries its elements' errors in proportion.", "The states at the Fermi level are averaged over about 0.1 eV.", "Our list of phases has no other structure of this formula, so none was compared."], "values": {"formation_energy_eV_per_atom": -1.031, "energy_above_hull_meV_per_atom": 44, "cohesive_energy_eV_per_atom": 6.41, "band_gap_eV": 0.0, "states_at_fermi_level_per_eV_per_atom": 0.62, "unenhanced_sommerfeld_coefficient_mJ_per_K2_per_mol_of_atoms": 1.46, "density_g_per_cm3": 8.91, "volume_Å3_per_atom": 14.59, "magnetic_order": "none", "formation_energy_with_spin_orbit_eV_per_atom": -1.031, "band_gap_with_spin_orbit_eV": 0.0, "states_at_fermi_level_with_spin_orbit_per_eV_per_atom": 0.62, "dimensions_of_bonding": 3, "is_polar": true, "nearest_neighbours_Å": {"Ti–C": 2.24, "Hf–C": 2.29, "Ti–As": 2.59}, "neighbours": {"Hf": "3 C at 2.29 Å, 3 As at 2.72 Å, 3 Ti at 3.06 Å and 6 Hf at 3.35 Å [HfC₃As₃ octahedron, angles 76 to 95°]", "Ti": "3 C at 2.24 Å, 3 As at 2.59 Å, 3 Hf at 3.06 Å and 6 Ti at 3.35 Å [TiC₃As₃ octahedron, angles 80 to 96°]", "C": "3 Ti at 2.24 Å and 3 Hf at 2.29 Å", "As": "3 Ti at 2.59 Å and 3 Hf at 2.72 Å"}, "lowest_mixture_of_other_formulas": [{"formula": "Hf3C2As", "space_group": "P6_3/mmc", "share_of_atoms": 0.5, "formation_energy_eV_per_atom": -1.114, "structure_is_from": "OQMD"}, {"formula": "TiAs", "space_group": "P6_3/mmc", "share_of_atoms": 0.25, "formation_energy_eV_per_atom": -1.06, "structure_is_from": "the Materials Project"}, {"formula": "Ti3C2As", "space_group": "P6_3/mmc", "share_of_atoms": 0.25, "formation_energy_eV_per_atom": -1.012, "structure_is_from": "OQMD"}], "energy_above_that_mixture_meV_per_atom": 44}, "structure": {"cell": {"a": 3.346, "c": 12.043}, "sites": [["Hf", "2b", "1/3", "2/3", 0], ["Ti", "2b", "1/3", "2/3", 0.3031], ["C", "2a", 0, 0, 0.3978], ["As", "2b", "1/3", "2/3", 0.6593]], "relaxed_in": "r²SCAN", "before_relaxation": {"source": "a calculated one from the Open Quantum Materials Database", "space_group": "P6_3mc", "cell": {"a": 3.318, "c": 12.284}, "sites": [["Hf", "2b", "1/3", "2/3", 0], ["Ti", "2b", "1/3", "2/3", 0.3076], ["C", "2a", 0, 0, 0.3991], ["As", "2b", "1/3", "2/3", 0.6615]]}}, "notes_on_the_results": {"notes": ["Through its 3 C and 3 As, Hf shares a face with 1 Ti, edges with 6 Hf and 3 Ti, and corners with 9 Ti. Through its 3 C and 3 As, Ti shares a face with 1 Hf, edges with 3 Hf and 6 Ti, and corners with 9 Hf.", "The formation energy is relative to hcp Hf, ω-Ti (lower in r²SCAN than its usual form), graphite and black As (not its usual form).", "No lower state came from starting with parallel or opposed spins."]}, "run_times": {"relaxation_and_ground_state": ["The learned potential PET-MAD, first guess at the structure, which DFT may not use (8 atoms): 13 s on 4 vCPUs (AMD EPYC).", "r²SCAN single point, 9 runs (8 atoms): from 8 s (363 k-points, light settings) to 18 s (900 k-points) on 4 vCPUs, summing to 1.8 min.", "r²SCAN single point, 3 runs (16 atoms, spin-polarised, light settings): from 15 s (242 k-points) to 21 s (162 k-points) on 16 vCPUs (AMD EPYC), summing to 54 s.", "r²SCAN relaxation (8 atoms, 363 k-points, 5 steps): 17 s on 4 vCPUs (Intel Xeon).", "r²SCAN single point with band energies (8 atoms, 576 k-points, bands at 184 k-points): 33 s on 4 vCPUs (AMD EPYC).", "r²SCAN single point with density of states (8 atoms, 243 k-points, 1,944-point k-mesh for the density of states): 20 s on 4 vCPUs (AMD EPYC).", "r²SCAN+SOC single point with density of states (8 atoms, 243 k-points, 1,944-point k-mesh for the density of states): 25 s on 16 vCPUs (AMD EPYC).", "Together these used 34 vCPU-minutes."]}}